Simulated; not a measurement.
{"formula": "Cs2KBi2Cl9", "space_group": "P321", "property": "orbital make-up of the electronic states", "method": {"name": "r²SCAN+rVV10, with Löwdin's projections of the states", "program": "our DFT code", "known_error": "In our tests on 61 crystals, our DFT code and VASP agreed within 0.05 eV on a centre and 1 point on a share nine times in ten, but another choice of orbitals often changes a share by 10 to 60% of itself, and typically moves a centre by 0.1 eV, or by 0.3 for an early metal's d and 0.7 for a metal's p."}, "notes": ["Our DFT code projects the states on free atoms' orbitals, made orthogonal by Löwdin's method, and our own script averages over energy, so counts and shares are approximate.", "A shell's centre is the mean energy of the middle 80% of its filled states, over all its element's atoms, and its marks are the means around their 10% and 90% points. Its count includes its share of the bonds, so a formally empty shell has one too.", "Energies are from the valence-band top, and states are counted down to −17 eV. A shell may have gaps between its marks, so its centre is a mean and needn't be a level. Weight in a distant band can pull a mark far out, and the centre too.", "The shares of the highest filled and the lowest empty state are means over any states that are degenerate with them. Those within 0.3 eV can differ, since a flatter band nearby can outweigh that state.", "The rest of the states lies in shells that aren't named, such as most elements' outer s, or in no orbital, as between the atoms. Most metals' empty p shells aren't projected on, so their neighbours' counts and shares take in part of that weight.", "The empty d shell of Cs isn't projected on, so the other atoms' shares take in part of that weight.", "These states are calculated without spin–orbit coupling, which would split Bi 6p and Cs 5p.", "The remaining notes are on the crystal's structure and ground state.", "Without spin–orbit coupling, the gap in r²SCAN+rVV10 of a compound of Pb, Bi or Po can be far wider than the real one, as it is in PbTe and Bi₂Te₃.", "With spin–orbit coupling a gap in r²SCAN+rVV10 is usually too narrow, so it needn't be nearer the real one than the gap without."], "structure": {"cell": {"a": 7.504, "c": 9.363}, "sites": [["Cs", "2d", "1/3", "2/3", 0.3421], ["K", "1a", 0, 0, 0], ["Bi", "2d", "1/3", "2/3", 0.8132], ["Cl", "3e", 0.423, 0, 0], ["Cl", "6g", 0.1456, 0.8123, 0.6642]], "relaxed_in": "r²SCAN+rVV10", "starting_structure": "a calculated one, made by putting other elements into a structure from the Materials Project or the Crystallography Open Database and relaxing it with the learned potential PET-OMat"}, "values": {"filled_shells": {"Cs 5p": {"electrons_per_atom": 6.0, "centre_eV": -6.7, "lower_mark_eV": -6.8, "upper_mark_eV": -6.6}, "K 3p": {"electrons_per_atom": 6.0, "centre_eV": -12.49, "lower_mark_eV": -12.5, "upper_mark_eV": -12.5}, "Bi 6s": {"electrons_per_atom": 2.0, "centre_eV": -9.01, "lower_mark_eV": -13.7, "upper_mark_eV": -1.2}, "Bi 6p": {"electrons_per_atom": 1.9, "centre_eV": null, "lower_mark_eV": null, "upper_mark_eV": -2.5}, "Cl 3p": {"electrons_per_atom": 5.5, "centre_eV": -1.86, "lower_mark_eV": -3.5, "upper_mark_eV": -1.0}}, "shares_within_0.3_eV_of_the_valence_band_top_percent": {"Cl 3p": 80, "Bi 6s": 17, "Bi 6p": 2, "the rest": 1}, "shares_within_0.3_eV_of_the_conduction_band_bottom_percent": {"Bi 6p": 66, "Cl 3p": 22, "Bi 6s": 1, "the rest": 12}, "shares_of_the_highest_filled_state_percent": {"Cl 3p": 80, "Bi 6s": 20, "the rest": 1}, "shares_of_the_lowest_empty_state_percent": {"Bi 6p": 66, "Cl 3p": 20, "Bi 6s": 1, "the rest": 12}}, "ground_state": {"method": "r²SCAN+rVV10", "program": "our DFT code", "energy_above_hull_meV_per_atom": 28, "magnetic_order": "none"}, "notes_on_the_results": {"notes": ["Part of Bi 6p lies far down, among the s bands, which pull its lower mark down to −14.3 eV, and can pull its centre too, which comes out at −4.91 eV, so neither is given as a value.", "The highest energy at which Cs 5p holds most of the states is −6.61 eV, and the next band begins 2.50 eV above that. The highest energy at which K 3p holds most of the states is −12.46 eV, and the next band begins 2.60 eV above that."]}, "run_times": {"this_property": ["Our DFT code, r²SCAN+rVV10 single point with density of states (14 atoms, 48 k-points, 486-point k-mesh for the density of states): 54 s on 16 vCPUs (Intel Xeon)."]}}